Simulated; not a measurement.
{"material": "amorphous Hf₇₉Y₂₁ oxynitride with 44% N", "family": "amorphous high-κ oxides", "design": {"base": "Hf", "second": "Y", "second_percent": 21, "third": null, "third_percent": 0, "fourth": null, "fourth_percent": 0, "nitrogen": 44}, "nominal_atomic_percent": {"Hf": 30.94, "N": 26.77, "O": 34.07, "Y": 8.22}, "method": "One cell of this glass, which learned potentials quenched from the melt and DFT then relaxed. One cell's values scatter about the glass's. Springs kept the hot anions from pairing. So fast a quench leaves more disorder than a real glass has, and the composition may really crystallise or unmix. VASP then calculated the cells in r²SCAN+rVV10 at one k-point, without spin. A cell counts as relaxed if no force is over 0.15 eV/Å. A learned potential proposes how the ions follow a strain or a field, and directions in which it slides are pinned. That can leave one cell's modulus a fifth too high. The moduli are Voigt's averages, an upper bound. Neighbours are counted within 1.32 times the cation's usual distance to its three nearest anions, and their means are over the cations. The mean bond length averages each kind of bond's median. The formation energy is from the elements' crystals and molecules, whose runs had their own cutoff and k-meshes, with no correction. The electrons' responses are plain r²SCAN's. The spectrum is of independent electrons on a finer mesh, with the empty bands raised by HSE06's shift. Tauc's line is fitted where α is 30,000 to 200,000 per cm, and no gap is given where it ends well below the cells' lowest transitions. The index is at 633 nm, from ε∞ in a finite field, with that spectrum's dispersion.", "check_against_measurements": {"summary": "Against measurements on dense films and bulk glasses of oxides and oxynitrides, this method's mean error, and its root-mean-square error in a change, were: density 1% low and 5% (45 cases); Young's modulus 18% low and 21% (29 cases); index 1% high and 3% (34 cases); dielectric constant κ 3% low and 37% (76 cases); Tauc gap 13% low and 23% (31 cases, and 1 with no value). Over amorphous materials of all sorts, they were 1% high and 2% for 50 bond lengths, and 1% high and 13% for 53 coordination numbers. No formation energy or thermal conductivity was compared.", "properties": {"density": {"bar": "met", "least_change_taken_as_resolved": "12%"}, "Young's modulus": {"bar": "missed, with an error in a change of 21% (23% among films), against a bar of 11% and 64% for predicting no change", "least_change_taken_as_resolved": "26%"}, "refractive index": {"bar": "missed, with an error in a change of 4.1% among films, against a bar of 3.5% and 19% for predicting no change", "least_change_taken_as_resolved": "7%"}, "dielectric constant κ": {"bar": "missed, with an error in a change of 37% (45% among films), against a bar of 15% and 90% for predicting no change", "least_change_taken_as_resolved": "57%"}, "Tauc gap": {"bar": "missed, with an error in a change of 23%, against a bar of 9% and 39% for predicting no change", "least_change_taken_as_resolved": "26%"}, "mean bond length": {"bar": "missed, with an error in a change of 2.7% among films, against a bar of 2% and 22% for predicting no change", "least_change_taken_as_resolved": "4%"}, "mean coordination number": {"bar": "missed, with an error in a change of 13% (15% among films), against a bar of 10% and 69% for predicting no change", "least_change_taken_as_resolved": "17%"}}}, "atoms_in_the_cell": {"Hf": 30, "N": 26, "O": 33, "Y": 8}, "density_g_per_cm3": 8.826, "youngs_modulus_gpa": 158.753, "mean_coordination": 5.921, "mean_bond_length_angstrom": 2.185, "formation_energy_ev_per_atom": -2.826, "bulk_modulus_gpa": 132.333, "shear_modulus_gpa": 61.056, "failures": [], "structure_from_the_learned_potential": {"cubic_cell_side_angstrom": 10.937, "positions_angstrom": {"Hf": [[5.599, 1.791, 5.373], [5.19, 10.7, 2.216], [7.346, 2.101, 2.848], [8.442, 3.701, 7.728], [5.469, 1.635, 8.49], [2.537, 7.886, 7.115], [6.374, 4.476, 10.388], [8.361, 7.034, 10.252], [9.762, 8.112, 2.391], [7.2, 9.998, 10.753], [6.307, 7.634, 1.872], [5.44, 9.691, 7.434], [3.019, 10.641, 5.389], [1.152, 7.822, 10.427], [2.901, 5.315, 9.155], [7.748, 4.872, 4.764], [8.557, 0.195, 7.969], [10.542, 2.556, 2.507], [0.15, 9.199, 5.442], [2.193, 3.296, 5.714], [5.447, 7.732, 4.851], [7.707, 10.145, 4.842], [7.438, 6.991, 7.307], [2.675, 1.797, 3.039], [10.671, 4.576, 10.916], [8.188, 1.887, 10.836], [8.313, 5.07, 1.865], [10.764, 6.152, 7.372], [1.502, 9.883, 2.747], [4.658, 4.889, 6.773]], "N": [[6.556, 10.873, 8.844], [6.216, 6.002, 5.763], [6.25, 3.353, 4.183], [6.458, 6.345, 0.286], [4.45, 4.204, 10.089], [4.176, 6.476, 7.969], [6.317, 0.538, 3.855], [8.959, 0.008, 10.024], [0.787, 7.26, 5.96], [1.691, 9.721, 6.794], [10.052, 2.543, 0.414], [2.853, 3.955, 7.616], [3.397, 10.295, 3.276], [5.437, 9.146, 0.788], [3.566, 1.876, 4.846], [6.939, 8.746, 6.22], [8.238, 8.367, 0.924], [4.055, 8.771, 5.834], [9.535, 1.937, 7.85], [1.319, 6.775, 8.647], [4.483, 0.492, 6.96], [0.953, 2.89, 3.996], [7.077, 0.623, 1.142], [7.06, 3.396, 1.146], [9.341, 6.346, 3.321], [1.005, 10.774, 4.451]], "O": [[1.457, 1.462, 9.801], [0.291, 9.181, 1.155], [1.334, 1.703, 6.708], [3.138, 3.564, 2.185], [10.107, 4.523, 8.675], [9.565, 10.35, 6.315], [2.875, 6.967, 10.844], [3.518, 4.863, 5.073], [7.166, 5.332, 8.57], [9.334, 9.297, 3.932], [1.529, 4.13, 10.232], [0.46, 4.529, 6.144], [4.106, 1.279, 1.576], [1.074, 0.939, 1.879], [4.668, 7.007, 3.098], [9.217, 1.282, 3.497], [8.558, 3.294, 5.793], [6.562, 8.875, 3.54], [10.456, 6.754, 0.112], [6.823, 5.722, 2.999], [10.889, 4.61, 1.937], [0.741, 8.075, 3.432], [8.802, 3.672, 3.208], [7.204, 2.775, 9.262], [8.665, 5.065, 10.778], [1.245, 9.646, 9.719], [9.262, 7.327, 8.37], [4.073, 1.183, 9.698], [3.901, 9.128, 8.635], [7.271, 0.684, 6.309], [5.813, 3.151, 7.035], [8.812, 5.728, 6.419], [6.89, 8.126, 9.107]], "Y": [[10.286, 1.617, 5.562], [3.159, 2.643, 0.06], [0.082, 0.194, 10.885], [4.8, 7.652, 10.024], [0.696, 2.892, 8.402], [0.424, 5.76, 4.094], [4.708, 4.735, 3.166], [2.532, 0.02, 8.54]]}}, "structure_relaxed_by_dft": {"cubic_cell_side_angstrom": 10.939, "positions_angstrom": {"Hf": [[5.614, 1.808, 5.363], [5.22, 10.688, 2.237], [7.362, 2.106, 2.843], [8.409, 3.704, 7.697], [5.495, 1.617, 8.469], [2.519, 7.878, 7.123], [6.362, 4.481, 10.388], [8.334, 7.044, 10.24], [9.768, 8.108, 2.429], [7.203, 10.003, 10.762], [6.32, 7.629, 1.883], [5.432, 9.645, 7.479], [3.032, 10.648, 5.4], [1.119, 7.832, 10.42], [2.902, 5.306, 9.163], [7.786, 4.91, 4.732], [8.567, 0.178, 7.958], [10.561, 2.57, 2.495], [0.146, 9.194, 5.438], [2.21, 3.318, 5.744], [5.444, 7.763, 4.844], [7.701, 10.157, 4.858], [7.415, 6.986, 7.306], [2.684, 1.806, 3.051], [10.655, 4.59, 10.859], [8.198, 1.891, 10.815], [8.369, 5.055, 1.846], [10.739, 6.146, 7.369], [1.518, 9.888, 2.749], [4.699, 4.903, 6.778]], "N": [[6.568, 10.859, 8.848], [6.227, 6.02, 5.73], [6.264, 3.366, 4.166], [6.457, 6.363, 0.261], [4.417, 4.279, 10.201], [4.198, 6.477, 7.979], [6.334, 0.55, 3.877], [8.96, 10.932, 10.029], [0.799, 7.244, 5.964], [1.69, 9.721, 6.783], [10.063, 2.545, 0.385], [2.907, 3.931, 7.632], [3.415, 10.293, 3.296], [5.447, 9.149, 0.79], [3.563, 1.878, 4.864], [6.918, 8.751, 6.211], [8.244, 8.323, 0.953], [4.059, 8.777, 5.874], [9.517, 1.94, 7.852], [1.316, 6.758, 8.646], [4.503, 0.478, 6.963], [0.953, 2.931, 3.991], [7.083, 0.618, 1.15], [7.094, 3.39, 1.136], [9.33, 6.339, 3.386], [0.995, 10.774, 4.445]], "O": [[1.466, 1.448, 9.813], [0.288, 9.17, 1.159], [1.338, 1.697, 6.713], [3.118, 3.574, 2.195], [10.097, 4.515, 8.671], [9.564, 10.356, 6.301], [2.831, 6.994, 10.873], [3.539, 4.858, 5.083], [7.132, 5.332, 8.551], [9.317, 9.293, 3.946], [1.521, 4.115, 10.21], [0.457, 4.513, 6.172], [4.138, 1.29, 1.608], [1.092, 0.942, 1.889], [4.692, 7.002, 3.098], [9.25, 1.288, 3.479], [8.575, 3.303, 5.767], [6.547, 8.922, 3.523], [10.44, 6.739, 0.091], [6.855, 5.725, 2.96], [10.792, 4.631, 1.905], [0.733, 8.08, 3.456], [8.806, 3.657, 3.196], [7.202, 2.781, 9.266], [8.646, 5.065, 10.741], [1.208, 9.655, 9.694], [9.246, 7.337, 8.357], [4.092, 1.218, 9.686], [3.865, 9.111, 8.66], [7.278, 0.704, 6.327], [5.871, 3.167, 7.043], [8.803, 5.723, 6.424], [6.843, 8.129, 9.072]], "Y": [[10.302, 1.626, 5.548], [3.157, 2.636, 0.078], [0.082, 0.187, 10.899], [4.774, 7.64, 10.07], [0.676, 2.861, 8.413], [0.446, 5.725, 4.105], [4.728, 4.738, 3.153], [2.536, 0.023, 8.541]]}}, "run_times": ["melt and quench on the learned potential PET-MAD-S 1.6 (with VASP's single points, to correct its pressure), 6 runs (97 atoms): 5,313 to 9,872 s each on 4 vCPUs (AMD EPYC).", "r²SCAN+rVV10 relaxation in VASP, 6 runs (97 atoms): 397 to 1,224 s each on 16 vCPUs (AMD EPYC).", "r²SCAN response to a field in VASP, 4 runs (97 atoms): 1,871 to 2,499 s each on 16 vCPUs (AMD EPYC).", "r²SCAN+rVV10 force constants in VASP, 4 runs (97 atoms): 658 to 1,042 s each on 16 vCPUs (AMD EPYC).", "r²SCAN+rVV10 elastic constants in VASP, 5 runs (97 atoms): 1,061 to 3,365 s each on 16 vCPUs (AMD EPYC).", "HSE06 levels in VASP, 4 runs (97 atoms): 184 to 623 s each on 16 vCPUs (AMD EPYC, Intel Xeon).", "r²SCAN optical spectrum in VASP, 4 runs (97 atoms): 558 to 817 s each on 16 vCPUs (AMD EPYC, Intel Xeon).", "r²SCAN+rVV10 elastic constants in VASP, with no result: 1,203 s on 16 vCPUs (AMD EPYC)."]}